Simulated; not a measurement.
{"formula": "Ca2N2S", "space_group": "C2/c", "property": "effective masses", "method": {"name": "r²SCAN without spin–orbit coupling or phonons, as the bare bands' conductivity masses, averaged over each edge's carriers at 300 K", "program": "The DFT code and BoltzTraP2 26.3.1", "known_error": "We have no test on magnets, whose masses depend strongly on the functional."}, "notes": ["A carrier's mass is the harmonic mean over directions.", "The distance to the next band is the least at one k-point, among the states within 0.1 eV of the edge.", "The masses are averaged over magnetic domains.", "The moments are held in their order, which a real crystal may have lost at 300 K. Another order, even of nearly the same energy, can halve or double a heavy mass.", "The remaining notes are on the crystal's structure and ground state.", "r²SCAN can choose the wrong magnetic order, or give one to a crystal that really has none."], "caution": "Some of these results are doubtful; see the notes after them.", "values": {"electron_mass_mₑ": 1.3, "electron_masses_by_direction_mₑ": {"along b": 0.79, "at 7° from a": 1.4, "at 7° from the normal to the ab plane": 3.2}, "electron_density_of_states_mass_mₑ": 2.0, "effective_density_of_conduction_states_at_300_K_per_cm3": 7.2e+19, "distance_to_the_next_conduction_band_of_its_spin_eV": 0.02, "hole_mass_mₑ": 2.3, "hole_masses_by_direction_mₑ": {"along b": 1.5, "at 24° from [10−1]": 2.1, "at 12° from [101]": 7.1}, "hole_density_of_states_mass_mₑ": 4.0, "effective_density_of_valence_states_at_300_K_per_cm3": 2e+20, "distance_to_the_next_valence_band_of_its_spin_eV": 0.11}, "structure": {"cell": {"a": 13.228, "b": 3.955, "c": 6.819, "beta": 103.33}, "sites": [["Ca", "8f", 0.1297, 0.2848, 0.1379], ["N", "8f", 0.2276, 0.1404, 0.5407], ["S", "4e", 0, 0.7678, 0.25]], "relaxed_in": "r²SCAN", "starting_structure": "a calculated one from the Alexandria database"}, "ground_state": {"method": "r²SCAN", "program": "dft", "energy_above_hull_meV_per_atom": 39, "magnetic_order": "antiferromagnetic"}, "notes_on_the_results": {"notes": ["The gap of these bands, 0.78 eV, is well under HSE06's, 1.71, so their edges may be other states than the real ones, or have other shapes.", "The magnetic cell is twice as large as the crystal's primitive cell. That folds the bands, so the next band can be the same one, brought from another wavevector.", "The remaining notes are on the crystal's structure and ground state.", "In its magnetic order, a distortion shifts atoms by up to 0.03 Å, which is averaged out in the structure that is given.", "Where a spin is spread over several atoms, as here, the gap in r²SCAN was typically about half of HSE06's in our tests."]}, "run_times": {"this_property": ["r²SCAN single point with band energies, 6 runs (20 atoms, 144 k-points, spin-polarised): from 30 s (bands at 2 k-points) to 98 s (bands at 320 k-points) on 16 vCPUs (AMD EPYC), summing to 6.9 min.", "BoltzTraP2, band interpolation and Boltzmann transport (20 atoms, 12 bands, 583 irreducible k-points): 13 s on 4 vCPUs (AMD EPYC).", "Together these used 1.8 vCPU-hours."]}}